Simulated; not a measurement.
{"fragment": "Ir", "formula": "Ir", "covered_by": "CO*, 8 in the cell, or 7.3 a nm²", "face": "Ir(211)", "about": "Part of a network of reactions for the thermal atomic layer deposition of Ir on itself. The slab was cut from the crystal at rev-vdW-DF2's lattice (a = 3.859 Å), and is 8.5 Å thick, with its lowest 50% of atoms held. It has (111) terraces three atoms wide, between (100) steps. In rev-vdW-DF2's tests of this slab with Cl, CO and an adatom, a finer k-mesh than the energies' moved an energy of adsorption by up to 0.008 eV (0.4%), a wider cell (where the site was the same) by 0.009 eV (0.5%), and more held layers by 0.02 eV (1.2%), where the percentages are of those energies' mean size.", "method": "Plane-wave PAW DFT in our DFT code. rev-vdW-DF2 made the structures and vibrations, from starts that learned potentials proposed, and r²SCAN+rVV10, optB88-vdW and RPBE are single points on those structures. optB88-vdW is close kin to rev-vdW-DF2, so their agreement shows little. RPBE has no dispersion, so it binds large fragments too weakly, to the slab and to each other. A star marks what is adsorbed. Energies are electronic, with no zero-point energy unless they say so. PET-MAD ran with D3 dispersion. The slab is Ir72, with its lowest 36 atoms held, in a cell of 1.09 nm² by 25 Å, with a dipole correction. Its k-mesh is 2×2 shifted for structures and 3×3 shifted for energies, which are extrapolated from a Gaussian smearing of 0.2 eV. Each energy had a search for lower electronic states. rev-vdW-DF2's also tested for a magnet, and the other methods have spin only where it found one. In a bond or a structure the slab's atoms are marked (s) and the layer's (l), and z is from the slab's highest atom under the layer alone. Atoms count as bonded within 1.22 times the sum of their covalent radii plus 0.1 Å, and hollows of different stacking aren't told apart. Wavenumbers are with the slab held still, so by the reduced mass the stretch of a bond to one of its atoms is too low, by up to about half where that atom is much the lighter. The layer is held still too, so the stretch of a heavy atom's bond to one of its light atoms can be several times too low. The layer's copies are spectators, and whatever the equation names is added to them. Every structure has that same count, which stay whole on the slab but are arranged anew, and its energy is taken against the layer alone, as its own search arranged it, which needn't be the lowest way. What is added can squeeze the spectators into the rest of a small cell, which can cost more than on a wide face at this coverage. Only a metal atom that is added, bare or in a complex, may bond to spectators, and not if one of its ligands is their like. Any other bond to one counts as another species, and so as another step. Whether such a layer would form, or last at a process's temperature, isn't tested here.", "the_layer_alone_in_rev-vdW-DF2": {"copies_by_their_bonds": {"C to 1 Ir": 8}}, "known_errors": ["Against 9 binding energies of H, O and small molecules on Ru, Rh and Ir, derived from measurements, the mean absolute error was 0.33 eV (29% of the mean size) in rev-vdW-DF2, 0.49 (43%) in r²SCAN+rVV10, 0.33 (29%) in optB88-vdW and 0.29 (25%) in RPBE. In rev-vdW-DF2, all of them were too strong. RPBE's error is mostly that of NH₃ and two alkanes, which it binds too weakly or not at all. In rev-vdW-DF2, 7 differences between them of over 0.2 eV (0.61 on average) were 25% off, and 100% had the right sign. So rev-vdW-DF2 missed our pass mark (0.2 eV and 25%, with differences under 50% off and 85% right in sign). Trends between faces are barely tested. No measured case had a halogen, a precursor or a large ligand, or was on Mo or a compound.", "That check is of clean faces. Among spectators only two values were checked, water's binding among O on Ru and CO's barrier to burning among O on Rh (with 0.44 of a layer, against the measured 0.5), and the mean absolute error was 0.18 eV (20% of the mean size) in rev-vdW-DF2, 0.33 (37%) in r²SCAN+rVV10, 0.18 (21%) in optB88-vdW and 0.27 (30%) in RPBE. These are too few for a pass.", "A lower arrangement may exist. A fragment that is no step's reactant has seldom had such a start.", "Of 161 random states and tops on covered faces, a search twice as long from another seed found one lower by over 0.1 eV for 29 (18%), by 1.12 eV at most, and only a higher one for 25. It found one for 1 of the 2 that had none.", "In 14 random cases with no spin in the narrower cells, VASP's r²SCAN+rVV10 gave the saddles' heights over their two ends within 0.008 eV of this program's on average (1.0% of their mean size), and 0.04 eV at worst."], "search": "The learned potential PET-MAD relaxed 62 starts, and then 48 changes to the lowest. Another learned potential relaxed the lowest again. DFT relaxed 4 of the proposed structures.", "reaction": "Ir(solid) → Ir*", "its_energy_eV": {"covered": {"rev-vdW-DF2": 0.84, "r²SCAN+rVV10": 0.85, "optB88-vdW": 0.76, "RPBE": 0.92, "range": "0.16 eV, 19% of their mean size (0.09 eV without RPBE)", "signs": "agree"}, "clean": {"rev-vdW-DF2": 0.52, "r²SCAN+rVV10": 0.51, "optB88-vdW": 0.49, "RPBE": 0.47}}, "rise_from_the_clean_face_eV": {"rev-vdW-DF2": 0.31, "r²SCAN+rVV10": 0.33, "optB88-vdW": 0.27, "RPBE": 0.45, "range": "0.18 eV, 53% of their mean size (0.06 eV without RPBE)", "signs": "agree"}, "in_rev-vdW-DF2": {"bonded": "Ir to 5 Ir", "bonded_on_the_clean_face": "Ir to 5 Ir", "bonds_to_the_slab_Å": {"Ir1–Ir(s)": [2.54, 2.57, 2.58, 2.66, 2.68]}, "bader_charge_e": -0.01, "work_function_eV": {"the_layer_alone": 6.34, "with_it": 6.24}, "wavenumbers_cm-1": "110 118 152", "to_the_nearest_spectators_Å": ["Ir1–C(l) 3.24", "Ir1–C(l) 3.30", "Ir1–C(l) 3.39"], "structure_Å": "Ir1 0.00 0.00 0.60; Ir(s) 1.13 -0.77 -1.55; Ir(s) -1.03 0.99 -1.54; Ir(s) 1.42 1.80 -0.78; Ir(s) -2.47 -0.85 0.11; Ir(s) -0.34 -2.46 -0.10; C(l) -0.93 3.06 1.17; C(l) -2.72 -1.37 1.87; C(l) 3.31 -0.46 1.16"}, "run_times": ["a search for a fragment's layers with the learned potential PET-MAD (116 atoms): 2,679 s on 16 vCPUs (AMD EPYC).", "anneals by molecular dynamics, and relaxations with a learned potential, and not DFT (88 atoms): 122 s on one shared H100.", "relaxations with a learned potential, and not DFT, 2 runs (88 to 89 atoms): 2 s each on one shared H100.", "rev-vdW-DF2 relaxation of a slab in our DFT code, 9 runs (88 to 89 atoms): 274 to 1,003 s each on 16 vCPUs (AMD EPYC, Intel Xeon).", "rev-vdW-DF2 single point on a slab in our DFT code, with a search for lower electronic states, 3 runs (88 to 89 atoms): 34 to 609 s each on 16 vCPUs (AMD EPYC, Intel Xeon).", "a search for a fragment's poses with the learned potential PET-MAD (73 atoms): 60 s on 16 vCPUs (AMD EPYC).", "a search for a fragment's poses among spectators with the learned potential PET-MAD (89 atoms): 481 s on 16 vCPUs (Intel Xeon).", "r²SCAN+rVV10 single point on a slab in our DFT code, with a search for lower electronic states, 2 runs (88 to 89 atoms): 295 to 312 s each on 16 vCPUs (AMD EPYC, Intel Xeon).", "optB88-vdW single point on a slab in our DFT code, with a search for lower electronic states, 2 runs (88 to 89 atoms): 73 to 84 s each on 16 vCPUs (AMD EPYC).", "RPBE single point on a slab in our DFT code, with a search for lower electronic states, 2 runs (88 to 89 atoms): 52 to 64 s each on 16 vCPUs (AMD EPYC).", "rev-vdW-DF2 force constants of an adsorbate by finite differences in our DFT code (89 atoms): 224 s on 16 vCPUs (Intel Xeon)."]}